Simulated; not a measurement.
{"formula": "Mg12RuIn6", "space_group": "R-3", "property": "electric field gradients and quadrupole couplings", "method": {"name": "r²SCAN", "program": "dft", "known_error": "In our tests on 74 crystals, 83 quadrupole couplings of various elements lay typically 10% from the measured ones, and within 25% four times in five, though small ones can be far off."}, "notes": ["The gradients are for atoms at rest. Vzz is the tensor's principal value of largest size. A coupling is the size of eQVzz/h, for the isotope's tabulated quadrupole moment Q (Stone, IAEA, INDC(NDS)-0833, 2021). A site's number counts its element's sites in the structure's order.", "Spin–orbit coupling is left out, which can move the gradients at and beside In. In our tests it moved some heavy elements' by next to nothing, and Bi's in Bi₂Se₃ by over half."], "caution": "Some of these results are doubtful; see the notes after them.", "values": {"sites": {"Mg1": {"Vzz_1e21_V_per_m2": -1.54, "asymmetry": 0.34, "isotope": "25Mg", "quadrupole_coupling_size_MHz": 7.43, "highest_NQR_line_MHz": 2.18}, "Mg2": {"Vzz_1e21_V_per_m2": 0.59, "asymmetry": 0.57, "isotope": "25Mg", "quadrupole_coupling_size_MHz": 2.82, "highest_NQR_line_MHz": 0.801}, "Ru": {"Vzz_1e21_V_per_m2": -2.65, "asymmetry": 0.0, "isotope": "101Ru", "quadrupole_coupling_size_MHz": 29.4, "highest_NQR_line_MHz": 8.83}, "In": {"Vzz_1e21_V_per_m2": -7.38, "asymmetry": 0.91, "Vzz_axis": "along its bonds to Mg and Ru", "isotope": "115In", "quadrupole_coupling_size_MHz": 138, "highest_NQR_line_MHz": 21.3}}}, "structure": {"cell": {"a": 10.532, "c": 12.935}, "sites": [["Mg", "18f", 0.0366, 0.1787, 0.8234], ["Mg", "18f", 0.0618, 0.8533, 0.4092], ["Ru", "3a", 0, 0, 0], ["In", "18f", 0.0301, 0.4321, 0.7094]], "relaxed_in": "r²SCAN", "starting_structure": "a calculated one from the Alexandria database"}, "ground_state": {"method": "r²SCAN", "program": "dft", "energy_above_hull_meV_per_atom": 47, "magnetic_order": "none"}, "notes_on_the_results": {"notes": ["By Löwdin's projections, In's p orbital along the axis of Vzz holds 1.11 electrons, and the two across it 1.06 each on average. These counts move charge from anions to cations, so they compare only between sites with like neighbours, and to about 0.03 electron. In our tests an imbalance of under 0.2 electron followed the gradient poorly.", "At Mg1, Mg2 and Ru, a coarser mesh of k-points may change the gradient by up to a quarter, or by 0.04 × 10²¹ V/m² where it is small.", "Where the asymmetry is near 1, Vzz's sign and axis say little."]}, "run_times": {"this_property": ["r²SCAN single point with electric field gradients, 2 runs (19 atoms): 9 s (250 k-points) and 31 s (432 k-points) on 16 vCPUs.", "r²SCAN single point (19 atoms, 250 k-points): 29 s on 16 vCPUs (Intel Xeon).", "Together these used 18 vCPU-minutes."]}}